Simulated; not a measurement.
{"formula": "AlHTe", "space_group": "P1", "property": "electric field gradients and quadrupole couplings", "method": {"name": "r²SCAN+rVV10", "program": "dft", "known_error": "In our tests on 74 crystals, 83 quadrupole couplings of various elements lay typically 10% from the measured ones, and within 25% four times in five, though small ones can be far off."}, "notes": ["The gradients are for atoms at rest. Vzz is the tensor's principal value of largest size. A coupling is the size of eQVzz/h, for the isotope's tabulated quadrupole moment Q (Stone, IAEA, INDC(NDS)-0833, 2021). A site's number counts its element's sites in the structure's order.", "Spin–orbit coupling is left out, which can move the gradients at and beside Te. In our tests it moved some heavy elements' by next to nothing, and Bi's in Bi₂Se₃ by over half.", "Our tests had no ²H.", "The remaining notes are on the crystal's structure and ground state.", "The gap in r²SCAN+rVV10 is typically 20 to 30% too narrow, by our tests.", "With spin–orbit coupling a gap in r²SCAN+rVV10 is usually too narrow, so it needn't be nearer the real one than the gap without."], "values": {"sites": {"Al1": {"Vzz_1e21_V_per_m2": -3.39, "asymmetry": 0.0, "Vzz_axis": "along c (towards a neighbouring Al)", "isotope": "27Al", "quadrupole_coupling_size_MHz": 12.0, "highest_NQR_line_MHz": 3.61}, "Al2": {"Vzz_1e21_V_per_m2": -3.4, "asymmetry": 0.0, "Vzz_axis": "along c (towards a neighbouring Al)", "isotope": "27Al", "quadrupole_coupling_size_MHz": 12.0, "highest_NQR_line_MHz": 3.61}, "H1": {"Vzz_1e21_V_per_m2": 3.25, "asymmetry": 0.0, "isotope": "2H", "quadrupole_coupling_size_MHz": 0.224, "highest_NQR_line_MHz": 0.169}, "H2": {"Vzz_1e21_V_per_m2": 3.24, "asymmetry": 0.0, "isotope": "2H", "quadrupole_coupling_size_MHz": 0.224, "highest_NQR_line_MHz": 0.168}, "Te1": {"Vzz_1e21_V_per_m2": -14.1, "asymmetry": 0.0}, "Te2": {"Vzz_1e21_V_per_m2": -14.1, "asymmetry": 0.01}}}, "structure": {"cell": {"a": 4.078, "b": 4.078, "c": 10.909, "alpha": 90.22, "beta": 89.99, "gamma": 120}, "sites": [["Al", "1a", 0, 0, 0], ["Al", "1a", 0.0013, 0.0028, 0.2349], ["H", "1a", 0.0371, 0.0873, 0.6271], ["H", "1a", 0.9454, 0.8854, 0.6073], ["Te", "1a", 0.6661, 0.332, 0.8839], ["Te", "1a", 0.6687, 0.3376, 0.3511]], "relaxed_in": "r²SCAN+rVV10", "starting_structure": "a calculated one from the Open Quantum Materials Database"}, "ground_state": {"method": "r²SCAN+rVV10", "program": "dft", "energy_above_hull_meV_per_atom": 48, "magnetic_order": "none"}, "notes_on_the_results": {"notes": ["By Löwdin's projections, Al1's p orbital along the axis of Vzz holds 0.79 electrons, and the two across it 0.55 each on average; Al2's p orbital along the axis of Vzz holds 0.79 electrons, and the two across it 0.55 each on average. These counts move charge from anions to cations, so they compare only between sites with like neighbours, and to about 0.03 electron. In our tests such counts followed large changes of a gradient, but not always those of about 10%.", "The remaining notes are on the crystal's structure and ground state.", "The crystal's structure is within 0.1 Å of space group Cm."]}, "run_times": {"this_property": ["r²SCAN+rVV10 single point with electric field gradients (6 atoms, 270 k-points): 10 s on 16 vCPUs (Intel Xeon).", "r²SCAN+rVV10 single point (6 atoms, 270 k-points): 16 s on 16 vCPUs (Intel Xeon).", "Together these used 6.9 vCPU-minutes."]}}